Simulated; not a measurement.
{"formula": "LaMnAsO", "space_group": "P4/nmm", "property": "surface energy and band edges", "of": {"face": "(1 0 0)", "termination": "LaMnAsO, with LaMnAsO at 2.06 Å beneath it as cut"}, "method": {"name": "r²SCAN on a slab, with HSE06 for the band edges that are marked so", "program": "dft", "known_error": "Magnets with a gap are untested, and on ten faces of other crystals ionisation energies were on average 0.8 eV too low in r²SCAN and 0.4 eV off in HSE06, and up to 1.7 and 1.1 too low."}, "notes": ["The slab was started in the crystal's magnetic order, and no other was tried at the face.", "The band edges are the crystal's own, and leave out the face's states in the gap.", "The moments are sizes, for each element's outermost atoms, however deep those lie. Each is within a sphere whose radius is about 0.4 of its atom's shortest bond, so a change in that bond at the face changes the value by that alone.", "The cut breaks 10.7 La–As (3.44 Å), 5.4 La–O (2.38 Å) and 5.4 Mn–As (2.55 Å) bonds per nm², besides 5.4 Mn–Mn (2.91 Å) contacts, for the two new faces together.", "The slab's atoms weren't shaken in DFT, so any distortion that orders the orbitals at the face may have been missed. In our tests with a U on six faces whose ions have a choice of orbitals, shaking lowered two surface energies, by 12 and 23%.", "The slab is bare and stoichiometric. A learned potential (PET-OMat) chose its cut and starting positions, from which r²SCAN relaxed it, with its middle held. A reconstruction may have been missed.", "The remaining notes are on the crystal's structure and ground state.", "r²SCAN can choose the wrong magnetic order, or give one to a crystal that really has none."], "caution": "The crystal's structure or ground state is in some doubt; see the notes after the results.", "values": {"surface_energy_J_per_m2": 1.14, "ionisation_energy_eV": 3.64, "electron_affinity_eV": 2.62, "ionisation_energy_hse06_eV": 4.03, "electron_affinity_hse06_eV": 2.29, "gap_at_face_eV": 0.78, "filled_surface_states_above_valence_top_eV": 0.24, "tensile_surface_stress_averaged_over_directions_N_per_m": -0.1, "outer_atoms_move_out_from_slab_middle_A": {"La": -0.2, "Mn": -0.21, "As": -0.04, "O": -0.07}, "moment_within_spheres_of_topmost_atoms_μB": {"Mn": 3.96}, "their_moment_within_spheres_in_the_crystal_μB": {"Mn": 3.91}}, "structure": {"origin_choice": 2, "cell": {"a": 4.118, "c": 9.075}, "sites": [["La", "2c", 0.25, 0.25, 0.3675], ["Mn", "2a", 0.75, 0.25, 0], ["As", "2c", 0.25, 0.25, 0.835], ["O", "2b", 0.75, 0.25, 0.5]], "relaxed_in": "r²SCAN", "starting_structure": "a calculated one from the Open Quantum Materials Database", "slab": {"atoms": 40, "thickness_A": 20.6, "surface_cell": {"a": 4.12, "b": 9.08, "gamma": 90.0}}}, "ground_state": {"method": "r²SCAN", "program": "dft", "energy_above_hull_meV_per_atom": 0, "magnetic_order": "antiferromagnetic"}, "notes_on_the_results": {"notes": ["The remaining notes are on the crystal's structure and ground state.", "Without a U, the gap in r²SCAN of a compound with moments on an open d shell can be several times too narrow."]}, "run_times": {"this_property": ["The learned potential PET-OMat, first guess at the structure, which DFT may not use (8 atoms): 10 s on 4 vCPUs (AMD EPYC).", "The learned potential PET-OMat, screening and relaxations of candidate slabs, 5 runs (at most 96 atoms): from 22 s (1 face) to 2.6 min (13 faces) on 16 vCPUs (AMD EPYC), summing to 4.8 min.", "r²SCAN single point, 10 runs (spin-polarised): from 28 s (32 atoms, 21 k-points, cell with vacuum) to 2.5 min (40 atoms, 28 k-points, cell with vacuum) on 16 vCPUs, summing to 12 min.", "r²SCAN single point, 7 runs (spin-polarised): from 13 s (8 atoms, 75 k-points) to 1.7 min (24 atoms, 8 k-points, cell with vacuum) on 4 vCPUs (Intel Xeon), summing to 5.2 min.", "r²SCAN relaxation in a fixed cell, 6 runs (spin-polarised, cell with vacuum): from 23 s (24 atoms, 8 k-points, 7 steps) to 2.3 min (40 atoms, 18 k-points, 7 steps) on 16 vCPUs, summing to 8.6 min.", "r²SCAN single point with band energies, 3 runs (bands at 21 k-points, spin-polarised, cell with vacuum): from 3.0 min (40 atoms, 28 k-points) to 4.8 min (48 atoms, 21 k-points) on 16 vCPUs (Intel Xeon), summing to 11 min.", "r²SCAN single point with band energies (8 atoms, 75 k-points, bands at 1 k-point, spin-polarised): 13 s on 4 vCPUs (Intel Xeon).", "HSE06 single point with band energies (8 atoms, 75 k-points, bands at 4 k-points, spin-polarised): 16 s on 16 vCPUs (AMD EPYC).", "HSE06 single point, 3 runs (8 k-points, spin-polarised, cell with vacuum): from 2.4 min to 3.2 min (both of those: 24 atoms) on 16 vCPUs, summing to 8.1 min.", "Together these used 12 vCPU-hours.", "These runs were for 4 cuts of its faces together."]}}